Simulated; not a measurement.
{"formula": "MnOSe", "space_group": "Pnma", "property": "dielectric response", "method": {"name": "PBEsol+U (U = 3.9 eV on Mn) perturbation theory, at 0 K", "program": "dft", "known_error": "In our tests of PBEsol on magnetic insulators, nearly all with a U, the electronic permittivity was typically 17% above the measured one (17 crystals, whose mean errors ran from 5 to 40%), and the static one typically 15% off, mostly too high, and at worst by about 43% (19, many measured at room temperature), but no tested crystal was made of layers or chains."}, "notes": ["The remaining notes are on the crystal's structure and ground state.", "Without a U, the gap in r²SCAN+rVV10 of a compound with moments on an open d shell can be several times too narrow.", "r²SCAN+rVV10 can choose the wrong magnetic order, or give one to a crystal that really has none."], "caution": "The crystal's structure or ground state is in some doubt; see the notes after the results.", "values": {"static_permittivity": null, "electronic_permittivity": null, "ionic_permittivity": null, "refractive_index": null, "principal_refractive_indices": null, "birefringence": null, "reflectance_below_the_gap": null, "electronic_polarisability_Å3_per_formula_unit": null, "static_permittivity_tensor": null, "electronic_permittivity_tensor": null, "born_charges_e": null, "infrared_active_frequencies_cm-1": null, "permittivity_that_each_adds": null, "other_optical_frequencies_cm-1": null, "highest_polar_longitudinal_frequency_cm-1": null}, "structure": {"cell": {"a": 5.494, "b": 3.168, "c": 10.77}, "sites": [["Mn", "4c", 0.2161, 0.25, 0.0003], ["O", "4c", 0.4161, 0.25, 0.5848], ["Se", "4c", 0.0784, 0.25, 0.3641]], "relaxed_in": "r²SCAN+rVV10", "starting_structure": "a calculated one from the Alexandria database"}, "ground_state": {"method": "r²SCAN+rVV10", "program": "dft", "energy_above_hull_meV_per_atom": 141, "magnetic_order": "antiferromagnetic"}, "notes_on_the_results": {"notes": ["No permittivity is given. In r²SCAN+rVV10 the gap is under 0.3 eV, so the crystal was relaxed again in PBEsol+U, with a U of 3.9 eV on Mn. These results are for that crystal, and the structure that is given is the one from which it began. The new cell is 2.8% larger, with the space group P2_1/m. Any axes, sites and symmetries in these results are that group's. In PBEsol+U the crystal has no gap, so it screens a steady field completely.", "The remaining notes are on the crystal's structure and ground state.", "In its magnetic order, a distortion strains the crystal by up to 0.3%, which is averaged out in the structure that is given."]}, "run_times": {"this_property": ["r²SCAN+U+rVV10 single point, 12 runs (24 atoms, spin-polarised): from 7 s (18 k-points, light settings) to 23 s (32 k-points) on 16 vCPUs (Intel Xeon), summing to 2.5 min.", "r²SCAN+U+rVV10 search for the lowest filling of the orbitals, 2 runs (24 atoms, 15 k-points, spin-polarised, light settings): 37 to 41 s each on 4 vCPUs (Intel Xeon).", "r²SCAN+U+rVV10 relaxation, 2 runs (24 atoms, spin-polarised): 65 s (108 k-points, 9 steps) and 1.8 min (240 k-points, 5 steps) on 16 vCPUs (Intel Xeon).", "PBEsol+U single point, 12 runs (24 atoms, spin-polarised): from 14 s (18 k-points, light settings) to 49 s (32 k-points) on 4 vCPUs (Intel Xeon), summing to 5.7 min.", "PBEsol+U search for the lowest filling of the orbitals, 2 runs (24 atoms, 15 k-points, spin-polarised, light settings): 21 to 76 s each on 4 vCPUs (Intel Xeon).", "PBEsol+U relaxation, 3 runs (24 atoms, spin-polarised): from 57 s (108 k-points, 5 steps) to 98 s (108 k-points, 15 steps) on 16 vCPUs, summing to 4.0 min.", "PBEsol+U single point with band energies (24 atoms, 240 k-points, bands at 180 k-points, spin-polarised): 88 s on 16 vCPUs (Intel Xeon).", "Together these used 3.5 vCPU-hours."]}}